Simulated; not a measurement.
{"formula": "HgInPSe", "space_group": "R3m", "property": "second-order optical susceptibility", "method": {"name": "r²SCAN perturbation theory to third order, for the electrons at low frequency with the ions held, on the structure from r²SCAN+rVV10", "program": "The DFT code, with our own scripts for the figures over directions", "known_error": "The error of these figures isn't known, since our tests against measurement counted no such run."}, "notes": ["The response has local fields but no excitons, and keeps r²SCAN's own gap, which is about 0.3 eV on its k-mesh, though a mesh can miss the band edges.", "If spin–orbit coupling, which this response leaves out, makes the real gap narrower than r²SCAN's is without it, the electrons' response is probably larger, and if it closes or inverts the gap these values don't hold.", "The remaining notes are on the crystal's structure and ground state.", "The ground state's two gaps alone don't show whether spin–orbit coupling has inverted the bands."], "caution": "Some of these results are doubtful; see the notes after them.", "structure": {"cell": {"a": 4.213, "c": 21.064}, "sites": [["Hg", "3a", 0, 0, 0], ["In", "3a", 0, 0, 0.4868], ["P", "3a", 0, 0, 0.1171], ["Se", "3a", 0, 0, 0.6111]], "relaxed_in": "r²SCAN+rVV10", "starting_structure": "a calculated one, made by putting other elements into a structure from the Materials Project or the Crystallography Open Database and relaxing it with the learned potential PET-OMat"}, "values": {"powder_d_pm_per_V": null, "largest_d_with_pump_and_harmonic_polarised_alike_pm_per_V": null}, "ground_state": {"method": "r²SCAN+rVV10", "program": "dft", "energy_above_hull_meV_per_atom": 29, "magnetic_order": "none"}, "notes_on_the_results": {"notes": ["This run failed a check, so its figures are only in these notes, as calculated, and aren't given as values. In r²SCAN+rVV10 the gap is only 0.24 eV, under our limit of 0.3 eV, below which a response of third order may be far off. In r²SCAN+rVV10 the least direct gap is only 0.24 eV, under our limit of 0.7 eV, below which a response of third order depends strongly on the gap, and may not be converged.", "d = χ⁽²⁾/2 in pm/V, with x along a and z along c: d₃₁ = −589, d₂₂ = −193, d₃₃ = −109, and symmetry gives the rest.", "Kurtz and Perry's root mean square over orientations, as for a powder, is 608 pm/V. With the pump and its harmonic polarised alike, d reaches 809 pm/V, at θ = 57° from z and φ = −30° from x.", "The electrons' refractive index at low frequency is 3.335 for light polarised across c and 3.370 along it. Miller's ratio, the powder's d over the cube of the mean susceptibility of 10.2, is 0.573 pm/V. The run bounds its own numerical error at 2.13 pm/V in an entry of d.", "The remaining notes are on the crystal's structure and ground state.", "In r²SCAN+rVV10, a gap as narrow as this crystal's is often half the real one, or less."]}, "run_times": {"this_property": ["r²SCAN DFPT Raman tensors and χ⁽²⁾ with their ground state (4 atoms, 6×6×6 k-mesh, 10×10×10 k-mesh for the density and further k-points of its own for the field's response): 4.2 min on 16 vCPUs (AMD EPYC)."]}}